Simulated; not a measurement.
{"formula": "K3Al2Sb3", "space_group": "Cmcm", "property": "Mössbauer parameters", "of": {"nucleus": "121Sb"}, "method": {"name": "r²SCAN+rVV10", "program": "dft", "known_error": "In our tests its isomer shifts missed 16 measured ones by 0.5 mm/s on average, and its quadrupole couplings missed 83 measured ones of various elements, three of them Sb's, by 10% in the median."}, "notes": ["The parameters are for atoms at rest. Velocities are for the γ ray of 37.13 keV. The coupling is eQVzz, for the ground level's tabulated quadrupole moment Q of −543 mb (Stone, IAEA, INDC(NDS)-0833, 2021). A site's number counts its element's sites in the structure's order.", "The isomer shift is against InSb, from the density at the nucleus by a straight line that is fitted to the measured shifts of 16 sites. In our tests that line put InSb itself at +0.47 mm/s, and not at zero. How well it ranks similar crystals hasn't been tested.", "Spin–orbit coupling is left out, which can move the gradients at and beside Sb. In our tests it moved some heavy elements' by next to nothing, and Bi's in Bi₂Se₃ by over half.", "The remaining notes are on the crystal's structure and ground state.", "Without spin–orbit coupling, a narrow gap in r²SCAN+rVV10 of a compound of Sb, Te, Hg or Tl can be too wide as well as too narrow."], "values": {"sites": {"Sb1": {"isomer_shift_mm_per_s": 0.6, "quadrupole_coupling_mm_per_s": 3.91, "Vzz_1e21_V_per_m2": -8.92, "asymmetry": 0.61, "Vzz_axis": "along b"}, "Sb2": {"isomer_shift_mm_per_s": 0.62, "quadrupole_coupling_mm_per_s": 6.72, "Vzz_1e21_V_per_m2": -15.3, "asymmetry": 0.38, "Vzz_axis": "at 86° to its shortest bond (to Al)"}}, "mean_isomer_shift_mm_per_s": 0.61}, "structure": {"cell": {"a": 20.839, "b": 7.763, "c": 6.705}, "sites": [["K", "4c", 0, 0.1378, 0.25], ["K", "8g", 0.1794, 0.8252, 0.25], ["Al", "8e", 0.4179, 0, 0], ["Sb", "4c", 0, 0.6894, 0.25], ["Sb", "8g", 0.1507, 0.3092, 0.25]], "relaxed_in": "r²SCAN+rVV10", "starting_structure": "a guess, made by putting other elements into another crystal's structure, and relaxing or resizing it with learned potentials"}, "ground_state": {"method": "r²SCAN+rVV10", "program": "dft", "energy_above_hull_meV_per_atom": 0, "magnetic_order": "none"}, "notes_on_the_results": {"notes": ["By Löwdin's projections, Sb1's valence shell holds 1.56 s and 3.93 p electrons, of which the p orbital along the axis of Vzz holds 1.45 electrons, and the two across it 1.24 each on average; Sb2's valence shell holds 1.60 s and 4.14 p electrons, of which the p orbital along the axis of Vzz holds 1.59 electrons, and the two across it 1.28 each on average. These counts move charge from anions to cations, so they compare only between sites with like neighbours, and to about 0.03 electron. In our tests such counts followed large changes of a gradient, but not always those of about 10%. In a few test crystals an s electron was worth about −19 mm/s of shift, and a p electron +1.", "The remaining notes are on the crystal's structure and ground state.", "The crystal's relaxation began in space group P2_1/m with 16 atoms in the primitive cell, and ended within 0.03 Å of the higher symmetry of space group Cmcm."]}, "run_times": {"this_property": ["r²SCAN+rVV10 single point with electric field gradients (16 atoms, 72 k-points): 13 s on 16 vCPUs (Intel Xeon).", "r²SCAN+rVV10 single point (16 atoms, 72 k-points): 18 s on 16 vCPUs (Intel Xeon).", "Together these used 8.3 vCPU-minutes."]}}